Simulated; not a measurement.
{"formula": "Mg2Ag3Zn", "space_group": "Cmmm", "property": "electric field gradients and quadrupole couplings", "method": {"name": "r²SCAN", "program": "dft", "known_error": "In our tests on 74 crystals, 83 quadrupole couplings of various elements lay typically 10% from the measured ones, and within 25% four times in five, though small ones can be far off."}, "notes": ["The gradients are for atoms at rest. Vzz is the tensor's principal value of largest size. A coupling is the size of eQVzz/h, for the isotope's tabulated quadrupole moment Q (Stone, IAEA, INDC(NDS)-0833, 2021). A site's number counts its element's sites in the structure's order."], "caution": "Some of these results are doubtful; see the notes after them.", "structure": {"cell": {"a": 4.605, "b": 13.759, "c": 3.245}, "sites": [["Mg", "4i", 0, 0.3289, 0], ["Ag", "2c", 0.5, 0, 0.5], ["Ag", "4j", 0, 0.1546, 0.5], ["Zn", "2a", 0, 0, 0]], "relaxed_in": "r²SCAN", "starting_structure": "a calculated one from the Alexandria database"}, "values": {"sites": {"Mg": {"Vzz_1e21_V_per_m2": 0.17, "asymmetry": 0.56, "isotope": "25Mg", "quadrupole_coupling_size_MHz": 0.842, "highest_NQR_line_MHz": 0.239}, "Ag1": {"Vzz_1e21_V_per_m2": -2.89, "asymmetry": 0.31}, "Ag2": {"Vzz_1e21_V_per_m2": 1.64, "asymmetry": 0.32}, "Zn": {"Vzz_1e21_V_per_m2": -1.2, "asymmetry": 0.02, "Vzz_axis": "along b", "isotope": "67Zn", "quadrupole_coupling_size_MHz": 3.54, "highest_NQR_line_MHz": 1.06}}}, "ground_state": {"method": "r²SCAN", "program": "dft", "energy_above_hull_meV_per_atom": 11, "magnetic_order": "none"}, "notes_on_the_results": {"notes": ["At Zn, a coarser mesh of k-points changes the gradient by 8%.", "At Mg, Ag1 and Ag2, a coarser mesh of k-points may change the gradient by up to a quarter, or by 0.04 × 10²¹ V/m² where it is small."]}, "run_times": {"this_property": ["r²SCAN single point with electric field gradients (6 atoms, 3,900 k-points): 17 s on 16 vCPUs (AMD EPYC).", "r²SCAN single point with electric field gradients (6 atoms, 1,800 k-points): 22 s on 4 vCPUs (AMD EPYC).", "Together these used 6.0 vCPU-minutes."]}}